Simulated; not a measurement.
{"material": "amorphous Zn₄₈Ge₃₀Ga₂₂ oxide", "nominal_atomic_percent": {"Ga": 9.13, "Ge": 12.45, "O": 58.51, "Zn": 19.92}, "how_its_cells_were_made": "The learned potential PET-MAD-S 1.6 cooled 6 melts of about 100 atoms (starting temperature 3300 to 3600 K) at 73 to 80 K/ps, with its pressure corrected to DFT's, to 45% of their starting temperature, and then to 300 K in a few ps. VASP, in r²SCAN+rVV10 without spin, then relaxed each glass's atoms and volume at 0 K. Springs kept the hot anions from pairing. So fast a quench leaves more disorder than a real glass has, and the composition may really crystallise or unmix.", "cell": "Number 3 of 6. One cell's values scatter about the glass's.", "atoms_in_the_cell": {"Ga": 10, "Ge": 12, "O": 59, "Zn": 20}, "structure": {"method": "A learned potential's quench, last relaxed in r²SCAN+rVV10 by our DFT code.", "cubic_cell_side_angstrom": 10.747, "positions_angstrom": {"Ga": [[1.05, 3.54, 4.59], [6.14, 7.34, 10.05], [10.06, 1.07, 6.02], [7.71, 3.56, 2.91], [0.96, 7.02, 9.16], [3.9, 0.87, 2.51], [6.2, 9.39, 4.0], [4.25, 3.26, 10.55], [9.56, 5.06, 0.6], [2.3, 7.28, 6.63]], "Ge": [[7.78, 7.63, 1.95], [7.87, 0.62, 2.26], [10.69, 2.63, 9.52], [1.72, 10.06, 4.98], [4.5, 3.69, 2.99], [8.66, 7.48, 6.19], [7.96, 5.58, 8.24], [2.41, 9.15, 1.87], [3.84, 4.73, 5.87], [3.49, 8.7, 9.07], [0.18, 7.46, 1.43], [10.08, 9.58, 8.07]], "O": [[0.68, 8.48, 8.09], [3.53, 2.13, 9.35], [8.31, 5.14, 9.88], [2.58, 7.54, 10.0], [9.33, 9.6, 9.67], [5.09, 8.85, 9.83], [9.31, 6.3, 7.34], [10.65, 5.76, 2.05], [3.85, 7.99, 7.5], [8.22, 4.65, 4.32], [10.74, 10.54, 4.75], [8.78, 9.07, 6.94], [4.11, 2.57, 1.51], [8.8, 3.48, 1.46], [0.92, 9.12, 0.83], [1.15, 2.96, 2.82], [0.6, 1.31, 10.61], [3.28, 4.98, 2.61], [2.66, 3.47, 5.58], [8.26, 1.42, 6.07], [3.39, 6.36, 5.4], [9.43, 7.52, 4.64], [9.05, 2.29, 9.24], [6.56, 7.62, 3.25], [6.99, 6.98, 5.86], [2.44, 10.27, 3.32], [7.35, 1.85, 3.34], [3.06, 10.33, 8.81], [0.94, 3.11, 8.23], [5.14, 4.48, 4.67], [10.37, 2.76, 5.4], [4.21, 4.6, 7.56], [1.66, 6.01, 7.81], [6.82, 6.98, 8.42], [6.55, 0.37, 8.71], [7.84, 9.9, 3.29], [1.48, 7.7, 2.66], [5.23, 1.8, 6.88], [7.08, 0.56, 0.68], [10.56, 6.78, 10.54], [4.19, 2.11, 3.85], [5.28, 10.36, 2.74], [0.81, 5.35, 4.68], [0.2, 3.88, 0.09], [7.38, 4.26, 7.27], [9.61, 0.59, 1.93], [2.95, 4.62, 10.58], [2.49, 0.4, 6.0], [3.24, 10.63, 1.0], [6.0, 3.34, 9.92], [8.04, 5.97, 1.56], [3.81, 8.08, 1.65], [5.38, 6.0, 0.15], [7.06, 8.46, 0.55], [6.08, 4.24, 2.33], [10.65, 0.38, 7.59], [1.66, 8.37, 5.33], [5.94, 9.63, 5.76], [9.44, 8.31, 2.03]], "Zn": [[2.37, 0.81, 10.16], [8.49, 3.34, 5.89], [5.67, 8.0, 6.82], [6.57, 5.84, 4.33], [1.78, 4.14, 1.4], [6.76, 0.48, 6.68], [9.88, 5.72, 3.9], [6.75, 4.7, 0.45], [2.22, 6.3, 3.77], [10.32, 10.47, 0.33], [3.73, 1.76, 5.72], [5.74, 3.39, 7.87], [3.6, 6.32, 0.74], [2.41, 4.26, 8.54], [7.35, 1.9, 9.89], [10.44, 2.34, 1.76], [9.65, 9.31, 3.82], [4.62, 0.77, 8.46], [5.14, 9.44, 1.03], [7.47, 10.0, 9.94]]}}, "density": {"method": "The volume that VASP's r²SCAN+rVV10 gave after the learned potential's quench.", "known_error": "It was 4% from the measured density (root mean square) in 45 oxide glasses and dense films.", "g_per_cm3": 5.11}, "thermal_conductivity": {"method": "Calculated by the harmonic theory of Allen and Feldman, in r²SCAN+rVV10 without spin, by our plane-wave PAW DFT code. That relaxed the cell's atoms again at its volume, to 0.003 eV/Å, and found its force constants by perturbation theory, at 500 eV and Γ. They were interpolated to 4×4×4 wavevectors, with the long-ranged forces of the Born charges. A mode's diffusivity sums its couplings to the others by the heat flux, and we gave that sum's delta function a Gaussian's standard deviation of 1 meV, which is four spacings of the lower half of the modes. The modes have Bose–Einstein statistics, and the structure is frozen at every temperature. Anharmonicity, the long free paths of sound waves, any electrons' heat and a film's interfaces are left out.", "known_error": "It usually reads low, and it failed its check on films. For about 55 bulk oxide glasses at room temperature, it gave a median 0.8 of the measured value, and 0.65 to 1.1 for eight in ten. About a quarter of those were measured as diffusivities, which we multiplied by our own heat capacities. For 19 oxide and nitride films the median was 0.8 too, but that range was 0.5 to 1.6, and it predicted the changes between one laboratory's films no better than assuming none. In–Zn and In–Ga–Zn oxides read 0.45 to 0.75, and no oxide of Hf or Zr could be checked. Other temperatures are nearly unchecked, and the cold values can be much lower still, as Si₃N₄'s was at 100 K.", "at_300_k_w_per_m_k": 0.758, "along_x_y_and_z_at_300_k_w_per_m_k": [0.732, 0.785, 0.756], "by_temperature_w_per_m_k": {"100 K": 0.464, "150 K": 0.588, "200 K": 0.667, "250 K": 0.721, "300 K": 0.758, "400 K": 0.804, "500 K": 0.83, "600 K": 0.845}}, "dielectric_response": {"method": "Perturbation theory in r²SCAN+rVV10 by our DFT code, on a shifted 2×2×2 mesh, with the ions' part from the harmonic modes at Γ. One soft mode can dominate that part in a cell.", "known_error": "These weren't themselves checked against measurements. In 356 oxide cells both constants were a median 2% above those of a method in VASP, whose static constant erred by about 25% against measured oxides. That one was 1.6 to 1.8 times too high for five of nine films with much La or Zr, and only 0.4 to 0.6 of the four highest measured constants, those of Nb₂O₅, SrTa₂O₆, LaLuO₃ and a bismuth borate.", "electronic_dielectric_constant": 3.59, "static_dielectric_constant": 11.1, "mean_born_charges_e": {"Ga": 2.88, "Ge": 3.34, "O": -1.9, "Zn": 2.16}}, "run_times": ["r²SCAN+rVV10 relaxation, perturbation theory with a field and Allen–Feldman sums in our DFT code (101 atoms): 692 s on 16 vCPUs (AMD EPYC)."]}